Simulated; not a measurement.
{"formula": "Lu2TiO5", "space_group": "Pnma", "property": "band gap under pressure", "method": {"name": "r²SCAN, from cells of slightly less and more volume with the shape and atoms relaxed, at 0 K", "program": "dft", "known_error": "In our tests of r²SCAN on nine mostly stiff crystals without moments, the gap's dE/d ln V was on average 1.0 eV from the measured one and its dE/dP 7 meV per GPa, though a soft crystal's error per GPa can be many times that."}, "notes": ["The remaining notes are on the crystal's structure and ground state.", "In a wide-gap oxide of Ti, V, Nb, Ta, Mo or W, the gap in r²SCAN is typically 0 to 15% below the measured edge of absorption, by our tests."], "caution": "Some of these results are doubtful; see the notes after them.", "structure": {"cell": {"a": 10.167, "b": 3.612, "c": 11.136}, "sites": [["Lu", "4c", 0.1203, 0.25, 0.2249], ["Lu", "4c", 0.1354, 0.25, 0.556], ["Ti", "4c", 0.1692, 0.25, 0.883], ["O", "4c", 0.2246, 0.25, 0.0458], ["O", "4c", 0.2504, 0.25, 0.7295], ["O", "4c", 0.2635, 0.25, 0.3856], ["O", "4c", 0.4947, 0.25, 0.106], ["O", "4c", 0.4991, 0.25, 0.6523]], "relaxed_in": "r²SCAN", "starting_structure": "a calculated one from the Materials Project"}, "values": {"gap_slope_with_pressure_meV_per_GPa": 3.9, "gap_slope_with_log_volume_eV": -0.6, "least_direct_gap_slope_with_log_volume_eV": -0.36, "hydrostatic_bulk_modulus_GPa": 156}, "ground_state": {"method": "r²SCAN", "program": "dft", "energy_above_hull_meV_per_atom": 0, "band_gap_eV": 3.66, "magnetic_order": "none"}, "notes_on_the_results": {"notes": ["With 2% less and more volume (steps of 0.02 in ln V), and the shape and atoms relaxed, the pressure changes by +3.24 and −2.99 GPa, which is a bulk modulus of 156 GPa. Each 1% of volume changes a by 0.41%, b by 0.30% and c by 0.30%.", "The r²SCAN gap changes by +12 meV when squeezed and by −12 meV when stretched, so dE/d ln V is −0.60 eV and dE/dP is 3.9 meV per GPa.", "The least direct gap changes by +6 meV when squeezed and by −9 meV when stretched, so its dE/d ln V is −0.36 eV and its dE/dP is 2.3 meV per GPa.", "A slope of under 1 eV in the volume is within the method's error, so even its sign is unsure.", "The remaining notes are on the crystal's structure and ground state.", "Only estimates put some other structures of this formula higher, so one may still be lower. They rest partly on a stored DFT result in the DFT code's r²SCAN+rVV10, shifted by a fit to the scale of the DFT code's r²SCAN, and partly on a structure that a learned potential relaxed, and DFT didn't."]}, "run_times": {"this_property": ["r²SCAN relaxation in a fixed cell, 6 runs (32 atoms, 96 k-points): from 19 s (1 step) to 57 s (5 steps) on 16 vCPUs (AMD EPYC), summing to 4.2 min.", "r²SCAN single point with band energies, 3 runs (32 atoms, 24 k-points, bands at 38 k-points): 17 to 19 s each on 16 vCPUs (AMD EPYC), summing to 54 s.", "Together these used 81 vCPU-minutes."]}}